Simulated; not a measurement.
{"formula": "Au3P11", "space_group": "Cm", "property": "effective masses", "method": {"name": "r²SCAN without spin–orbit coupling or phonons, as the bare bands' conductivity masses, averaged over each edge's carriers at 300 K", "program": "The DFT code and BoltzTraP2 26.3.1", "known_error": "In our tests against HSE06 with spin–orbit coupling, r²SCAN's mean masses were 8% off for the electrons of 12 semiconductors and 13% off for the holes of nine, which were mostly too light."}, "notes": ["A carrier's mass is the harmonic mean over directions.", "The distance to the next band is the least at one k-point, among the states within 0.1 eV of the edge.", "Spin–orbit coupling on its heavy atoms can change the masses markedly.", "Coordinates of k are in the reciprocal axes of the conventional cell."], "caution": "The crystal's structure or ground state is in some doubt; see the notes after the results.", "values": {"electron_mass_mₑ": 0.53, "electron_masses_by_direction_mₑ": {"at 7° from the normal to the ab plane": 0.43, "at 7° from a": 0.58, "along b": 0.63}, "electron_density_of_states_mass_mₑ": 1.4, "effective_density_of_conduction_states_at_300_K_per_cm3": 3.9e+19, "conduction_bottom_at": "near k = (0.33, 0.35, −0.37)", "distance_to_the_next_conduction_band_eV": 0.43, "hole_mass_mₑ": 0.29, "hole_masses_by_direction_mₑ": {"at 8° from c": 0.15, "along b": 0.42, "at 8° from the normal to the bc plane": 0.74}, "hole_density_of_states_mass_mₑ": 0.36, "effective_density_of_valence_states_at_300_K_per_cm3": 5.4e+18, "valence_top_at": "Γ", "distance_to_the_next_valence_band_eV": 0.43}, "structure": {"cell": {"a": 12.907, "b": 7.536, "c": 6.506, "beta": 118.89}, "sites": [["Au", "2a", 0, 0, 0], ["Au", "2a", 0.3034, 0, 0.8752], ["Au", "2a", 0.6005, 0, 0.7998], ["P", "2a", 0.0996, 0, 0.7559], ["P", "2a", 0.5121, 0, 0.0583], ["P", "2a", 0.7823, 0, 0.7498], ["P", "4b", 0.0161, 0.2347, 0.5353], ["P", "4b", 0.0747, 0.2513, 0.2644], ["P", "4b", 0.2642, 0.2688, 0.5254], ["P", "4b", 0.3336, 0.3492, 0.292]], "relaxed_in": "r²SCAN", "starting_structure": "a calculated one from the Open Quantum Materials Database"}, "ground_state": {"method": "r²SCAN", "program": "dft", "energy_above_hull_meV_per_atom": 20, "magnetic_order": "none"}, "notes_on_the_results": {"notes": ["The remaining notes are on the crystal's structure and ground state.", "The crystal's relaxation moved far from the starting structure.", "At its size, the gap in r²SCAN is typically 20 to 40% too narrow, by our tests, and can be under half the real one."]}, "run_times": {"this_property": ["r²SCAN single point with band energies, 5 runs (14 atoms, 80 k-points): from 11 s (bands at 66 k-points) to 36 s (bands at 286 k-points) on 16 vCPUs (AMD EPYC), summing to 1.9 min.", "r²SCAN single point with band energies (14 atoms, 80 k-points, bands at 1 k-point): 16 s on 4 vCPUs (AMD EPYC).", "BoltzTraP2, band interpolation and Boltzmann transport (14 atoms, 3 bands, 565 irreducible k-points): 7 s on 4 vCPUs (AMD EPYC).", "Together these used 33 vCPU-minutes."]}}